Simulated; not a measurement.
{"formula": "Cs4Pr6C2I13", "space_group": "I4_1/amd", "property": "orbital make-up of the electronic states", "method": {"name": "r²SCAN+rVV10, with Löwdin's projections of the states", "program": "our DFT code", "known_error": "In our tests on 61 crystals, our DFT code and VASP agreed within 0.05 eV on a centre and 1 point on a share nine times in ten, but another choice of orbitals often changes a share by 10 to 60% of itself, and typically moves a centre by 0.1 eV, or by 0.3 for an early metal's d and 0.7 for a metal's p."}, "notes": ["Our DFT code projects the states on free atoms' orbitals, made orthogonal by Löwdin's method, and our own script averages over energy, so counts and shares are approximate.", "A shell's centre is the mean energy of the middle 80% of its filled states, over all its element's atoms, and its marks are the means around their 10% and 90% points. Its count includes its share of the bonds, so a formally empty shell has one too.", "Energies are from the Fermi level, and states are counted down to −17 eV. A shell may have gaps between its marks, so its centre is a mean and needn't be a level. Weight in a distant band can pull a mark far out, and the centre too.", "Densities of states are of both spins, and are converged to about 5%, except beside narrow peaks and in dips. Those at the Fermi level are averaged over about 0.1 eV, so beside a steep edge they take in its tail.", "The empty d shell of Cs isn't projected on, though those of Ca, Sr and Ba are. So the other atoms' figures take in part of that weight, and can read up to about a fifth higher than they would beside one of those three.", "The rest of the states lies in shells that aren't named, such as most elements' outer s, or in no orbital, as between the atoms. Most metals' empty p shells aren't projected on, so their neighbours' counts and shares take in part of that weight.", "The d shell of Pr is wide enough to take in part of the neighbours' states, so its weight in the filled states and at the Fermi level can be too high.", "These states are calculated without spin–orbit coupling, which would split Cs 5p and I 5p.", "The remaining notes are on the crystal's structure and ground state.", "Pr is calculated as trivalent, with its 4f electrons held in the core, so their moment and levels are left out. Its PAW file is pslibrary's, regenerated with an added f projector that was set by agreement with VASP.", "Without a U, r²SCAN+rVV10 can turn an insulating oxide or halide with moments into a metal.", "r²SCAN+rVV10 can give a metal moments that are too large, or that the real one lacks, and can choose the wrong order."], "caution": "The crystal's structure or ground state is in some doubt; see the notes after the results.", "structure": {"origin_choice": 2, "cell": {"a": 17.982, "c": 12.632}, "sites": [["Cs", "16g", 0.1558, 0.4058, 0.875], ["Pr", "8e", 0, 0.25, 0.138], ["Pr", "16h", 0, 0.1094, 0.3763], ["C", "8e", 0, 0.25, 0.3201], ["I", "4a", 0, 0.75, 0.125], ["I", "16g", 0.3255, 0.5755, 0.875], ["I", "16h", 0, 0.0717, 0.1191], ["I", "16h", 0, 0.0765, 0.6343]], "relaxed_in": "r²SCAN+rVV10", "starting_structure": "a calculated one from the Materials Project"}, "values": {"filled_shells": {"Cs 5p": {"electrons_per_atom": 6.0, "centre_eV": -11.32, "lower_mark_eV": -11.5, "upper_mark_eV": -11.2}, "Pr 5d": {"electrons_per_atom": 2.2, "centre_eV": null, "lower_mark_eV": null, "upper_mark_eV": -0.6}, "C 2p": {"electrons_per_atom": 3.0, "centre_eV": null, "lower_mark_eV": null, "upper_mark_eV": -2.0}, "I 5p": {"electrons_per_atom": 5.4, "centre_eV": -4.77, "lower_mark_eV": -5.7, "upper_mark_eV": -3.8}}, "states_at_the_fermi_level_per_eV_per_atom": 0.09, "mean_states_per_eV_per_atom_in_ranges_from_the_fermi_level": {"−1.5 to 0 eV": 0.08, "−0.3 to 0 eV": 0.13, "0 to 0.3 eV": 0.13, "0 to 1.5 eV": 0.61}, "shares_at_the_fermi_level_percent": {"Pr 5d": 75, "I 5p": 14, "the rest": 11}, "states_at_the_fermi_level_per_eV_per_atom_of_its_element": {"Pr 5d": 0.28, "C 2p": 0.0, "I 5p": 0.023}}, "ground_state": {"method": "r²SCAN+rVV10", "program": "our DFT code", "energy_above_hull_meV_per_atom": 18, "magnetic_order_without_4f_moments": "ferromagnetic", "kind_of_order_is_decided_in_this_method": false}, "notes_on_the_results": {"notes": ["Part of Pr 5d lies far down, among the s bands, which pull its lower mark down to −9.8 eV, and can pull its centre too, which comes out at −3.80 eV, so neither is given as a value.", "Part of C 2p lies far down, among the s bands, which pull its lower mark down to −9.4 eV, and can pull its centre too, which comes out at −4.73 eV, so neither is given as a value.", "Within 1.5 eV of the Fermi level the density of states, per eV and atom and averaged over about 0.1 eV, is highest (1.16) at +0.90 eV. Unaveraged, it is under 0.002, as in a gap or a very light band, from about −1.88 to −1.02 eV.", "The remaining notes are on the crystal's structure and ground state.", "The magnetic order is undecided, since a rougher run with opposed spins, which are slight within the atomic spheres, ended near or below parallel spins and wasn't followed up.", "The ground state leaves out spin–orbit coupling, which would change its few states at the Fermi level."]}, "run_times": {"this_property": ["Our DFT code, r²SCAN+rVV10 single point with density of states (50 atoms, 4×4×4 k-mesh, 7×7×7 k-mesh for the density of states, spin-polarised): 44 min on 16 vCPUs (Intel Xeon)."]}}